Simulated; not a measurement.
{"formula": "CoPt2Zn", "space_group": "Cmmm", "property": "orbital make-up of the electronic states", "method": {"name": "r²SCAN, with Löwdin's projections of the states", "program": "our DFT code", "known_error": "In our tests on 61 crystals, our DFT code and VASP agreed within 0.05 eV on a centre and 1 point on a share nine times in ten, but another choice of orbitals often changes a share by 10 to 60% of itself, and typically moves a centre by 0.1 eV, or by 0.3 for an early metal's d and 0.7 for a metal's p."}, "notes": ["Our DFT code projects the states on free atoms' orbitals, made orthogonal by Löwdin's method, and our own script averages over energy, so counts and shares are approximate.", "A shell's centre is the mean energy of the middle 80% of its filled states, over all its element's atoms, and its marks are the means around their 10% and 90% points. Its count includes its share of the bonds, so a formally empty shell has one too.", "In our tests against measurement (in arXiv:1505.05245 and arXiv:2007.11150), r²SCAN put the d states of Zn and Cd 1.6 to 3.2 eV too high.", "Energies are from the Fermi level, and states are counted down to −12 eV, or −17 for Zn 3d. A shell may have gaps between its marks, so its centre is a mean and needn't be a level. Weight in a distant band can pull a mark far out, and the centre too.", "Densities of states are of both spins, and are converged to about 5%, except beside narrow peaks and in dips. Those at the Fermi level are averaged over about 0.1 eV, so beside a steep edge they take in its tail.", "The rest of the states lies in shells that aren't named, such as most elements' outer s, or in no orbital, as between the atoms. Most metals' empty p shells aren't projected on, so their neighbours' counts and shares take in part of that weight.", "These states are calculated without spin–orbit coupling, which would split Pt 5d.", "The remaining notes are on the crystal's structure and ground state.", "r²SCAN puts the magnetic metals Cr, Fe and Co too low in energy beside many of their compounds, so one that has been made can seem unstable, most of all where that element is among its competing phases.", "r²SCAN can give a metal moments that are too large, or that the real one lacks, and can choose the wrong order."], "values": {"filled_shells": {"Co 3d": {"electrons_per_atom": 7.6, "centre_eV": -2.63, "lower_mark_eV": -5.0, "upper_mark_eV": -0.7}, "Pt 5d": {"electrons_per_atom": 9.2, "centre_eV": -3.53, "lower_mark_eV": -6.0, "upper_mark_eV": -1.5}, "Zn 3d": {"electrons_per_atom": 10.0, "centre_eV": -7.35, "lower_mark_eV": -7.8, "upper_mark_eV": -6.0}}, "states_at_the_fermi_level_per_eV_per_atom": 0.42, "mean_states_per_eV_per_atom_in_ranges_from_the_fermi_level": {"−1.5 to 0 eV": 0.77, "−0.3 to 0 eV": 0.43, "0 to 0.3 eV": 0.45, "0 to 1.5 eV": 0.52}, "shares_at_the_fermi_level_percent": {"Co 3d": 47, "Pt 5d": 27, "Zn 3d": 1, "the rest": 26}, "states_at_the_fermi_level_per_eV_per_atom_of_its_element": {"Co 3d": 0.78, "Pt 5d": 0.22, "Zn 3d": 0.009}}, "structure": {"cell": {"a": 5.588, "b": 7.115, "c": 2.78}, "sites": [["Co", "2a", 0, 0, 0], ["Pt", "4f", 0.25, 0.25, 0.5], ["Zn", "2b", 0.5, 0, 0]], "relaxed_in": "r²SCAN", "starting_structure": "a calculated one from the Alexandria database"}, "ground_state": {"method": "r²SCAN", "program": "our DFT code", "energy_above_hull_meV_per_atom": 24, "magnetic_order": "antiferromagnetic"}, "notes_on_the_results": {"notes": ["Within 1.5 eV of the Fermi level the density of states, per eV and atom and averaged over about 0.1 eV, is highest (1.27) at the lower end of that range. Within 1.5 eV of the Fermi level it is lowest (0.39) at the upper end of that range."]}, "run_times": {"this_property": ["Our DFT code, r²SCAN single point with density of states (8 atoms, 455 k-points, 2,592-point k-mesh for the density of states, spin-polarised): 69 s on 16 vCPUs (Intel Xeon)."]}}